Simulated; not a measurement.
{"formula": "Ca4AuBiO", "space_group": "I4mm", "property": "relaxed structure and formation energy", "method": {"name": "r²SCAN+rVV10", "program": "dft"}, "notes": ["A learned potential took the relaxation's first steps, and DFT finished it. No distortion of lower symmetry was looked for, except any that an order of spins or orbitals brings, so the crystal may be unstable against one.", "The values with spin–orbit coupling rest on a further run, with no atom moved. All the others leave it out.", "The hull is built from a list of measured and predicted phases of these elements, in the same method. Most of those were relaxed by a learned potential and then loosely by DFT, which in a few left the potential's cell as it was.", "In our tests the cohesive energies of 22 transition metals missed by 0.4 eV per atom on average, and a compound carries its elements' errors in proportion.", "Without spin–orbit coupling, which lowers free atoms of Tl, Pb, Bi and Po, the cohesive energy is too high.", "The states at the Fermi level are averaged over about 0.1 eV.", "A label such as Ca1 counts that element's sites, in the structure's order.", "The formation energy is relative to fcc Ca, fcc Au, rhombohedral Bi and O₂ molecules.", "Our list of phases has no other structure of this formula, so none was compared."], "structure": {"cell": {"a": 4.644, "c": 16.215}, "sites": [["Ca", "2a", 0, 0, 0], ["Ca", "2a", 0, 0, 0.3478], ["Ca", "4b", 0, 0.5, 0.1569], ["Au", "2a", 0, 0, 0.5294], ["Bi", "2a", 0, 0, 0.7993], ["O", "2a", 0, 0, 0.1445]], "relaxed_in": "r²SCAN+rVV10", "before_relaxation": {"source": "a calculated one from the Alexandria database", "space_group": "I4mm", "cell": {"a": 4.699, "c": 16.535}, "sites": [["Ca", "2a", 0, 0, 0], ["Ca", "2a", 0, 0, 0.3491], ["Ca", "4b", 0, 0.5, 0.1565], ["Au", "2a", 0, 0, 0.5295], ["Bi", "2a", 0, 0, 0.7993], ["O", "2a", 0, 0, 0.1417]]}}, "values": {"formation_energy_eV_per_atom": -1.51, "energy_above_hull_meV_per_atom": 91, "cohesive_energy_eV_per_atom": 4.09, "band_gap_eV": 0.0, "states_at_fermi_level_per_eV_per_atom": 0.24, "unenhanced_sommerfeld_coefficient_mJ_per_K2_per_mol_of_atoms": 0.56, "density_g_per_cm3": 5.53, "volume_Å3_per_atom": 24.98, "magnetic_order": "none", "formation_energy_with_spin_orbit_eV_per_atom": -1.509, "band_gap_with_spin_orbit_eV": 0.0, "states_at_fermi_level_with_spin_orbit_per_eV_per_atom": 0.3, "dimensions_of_bonding": 3, "is_polar": true, "nearest_neighbours_Å": {"Ca–O": 2.33, "Ca–Au": 2.94, "Ca–Bi": 3.25}, "neighbours": {"Ca1": "1 O at 2.34 Å, 1 Bi at 3.25 Å and 4 Au at 3.32 Å", "Ca2": "1 Au at 2.94 Å, 1 O at 3.30 Å and 4 Bi at 3.38 Å", "Ca3": "2 O at 2.33 Å (170° apart), 2 Au at 3.11 Å, 2 Bi at 3.27 Å and 4 Ca at 3.28 Å", "Au": "9 Ca (1 at 2.94, 4 at 3.11 and 4 at 3.32 Å)", "Bi": "9 Ca (1 at 3.25, 4 at 3.27 and 4 at 3.38 Å)", "O": "6 Ca (4 at 2.33, 1 at 2.34 and 1 at 3.30 Å) [OCa₅ square pyramid]"}, "lowest_mixture_of_other_formulas": [{"formula": "Ca4Bi2O", "space_group": "I4/mmm", "share_of_atoms": 0.5, "formation_energy_eV_per_atom": -1.757, "structure_is_from": "the Materials Project"}, {"formula": "Ca3Au2", "space_group": "R-3", "share_of_atoms": 0.357, "formation_energy_eV_per_atom": -0.712, "structure_is_by_analogy": true}, {"formula": "CaO", "space_group": "Fm-3m", "share_of_atoms": 0.143, "formation_energy_eV_per_atom": -3.28, "structure_is_from": "the Materials Project"}], "energy_above_that_mixture_meV_per_atom": 91}, "notes_on_the_results": {"notes": ["No moments survive from a start with parallel spins.", "Its electrons could fill whole bands, but these overlap the next by at least 0.99 eV."], "on_the_method": {"known_error": "On compounds with a large volume per atom in our tests, it missed measured formation enthalpies by 0.06 eV per atom and volumes by 1.7% on average. Its competing phases and elements may have used any of our builds. Put on one zero, their energies agreed within 0.13 meV per atom in nine of ten, but about one magnetic run in fifty ended in another state."}}, "run_times": {"relaxation_and_ground_state": ["The learned potential PET-MAD, first guess at the structure, which DFT may not use (7 atoms): 17 s on 4 vCPUs (AMD EPYC).", "r²SCAN+rVV10 single point, 4 runs (7 atoms): from 16 s (243 k-points, light settings) to 25 s (243 k-points, spin-polarised, light settings) on 4 vCPUs (Intel Xeon), summing to 83 s.", "r²SCAN+rVV10 relaxation (7 atoms, 243 k-points, 5 steps): 6 s on 16 vCPUs (AMD EPYC).", "r²SCAN+rVV10 single point with band energies (7 atoms, 243 k-points, bands at 128 k-points): 6 s on 16 vCPUs (AMD EPYC).", "r²SCAN+rVV10 single point with density of states (7 atoms, 147 k-points, 1,176-point k-mesh for the density of states): 33 s on 4 vCPUs (Intel Xeon).", "r²SCAN+rVV10+SOC single point with density of states (7 atoms, 147 k-points, 1,176-point k-mesh for the density of states): 16 s on 16 vCPUs (AMD EPYC).", "Together these used 16 vCPU-minutes."]}}